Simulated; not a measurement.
{"formula": "CaCo6Sb4", "space_group": "P-6m2", "property": "Bader charges", "method": {"name": "r²SCAN, with Bader's analysis of the density", "program": "our DFT code", "known_error": "In our tests on over 100 crystals, our DFT code's and VASP's mean charges of an element differed by 0.01 e in the median, and by about 0.3 e at most, in perchlorates, where our DFT code's match a calculation with all the electrons."}, "notes": ["Sites are numbered by element in the order of the structure's list, and are given only where an element's atoms differ by 0.05 e or more.", "A Bader charge is not an oxidation state: in a salt it's usually smaller, and in an alloy it also counts how the atoms share the space.", "Our own script averages the atoms' charges, and gives any maximum of the density on a bond between two like atoms of a non-metal or metalloid to those atoms.", "Electrons between the atoms, as in an electride, count as an atom's unless the density has a maximum there.", "The values leave out spin–orbit coupling.", "The remaining notes are on the crystal's structure and ground state.", "r²SCAN puts the magnetic metals Cr, Fe and Co too low in energy beside many of their compounds, so one that has been made can seem unstable, most of all where that element is among its competing phases.", "r²SCAN can give a metal moments that are too large, or that the real one lacks, and can choose the wrong order."], "caution": "The crystal's structure or ground state is in some doubt; see the notes after the results.", "values": {"mean_charges_e": {"Ca": 1.35, "Co": -0.04, "Sb": -0.28}, "charges_of_unlike_sites_e": {"Co1": 0.04, "Co2": -0.12, "Sb1": -0.13, "Sb2": -0.32}, "mean_basin_volumes_Å3": {"Ca": 13.0, "Co": 13.3, "Sb": 21.9}}, "structure": {"cell": {"a": 7.189, "c": 4.038}, "sites": [["Ca", "1a", 0, 0, 0], ["Co", "3j", 0.5449, 0.4551, 0], ["Co", "3k", 0.2121, 0.7879, 0.5], ["Sb", "1c", "1/3", "2/3", 0], ["Sb", "3k", 0.8162, 0.1838, 0.5]], "relaxed_in": "r²SCAN", "starting_structure": "a calculated one from the Alexandria database"}, "ground_state": {"method": "r²SCAN", "program": "our DFT code", "energy_above_hull_meV_per_atom": 241, "magnetic_order": "ferromagnetic", "kind_of_order_is_decided_in_this_method": false}, "notes_on_the_results": {"notes": ["The remaining notes are on the crystal's structure and ground state.", "The magnetic order is undecided, since the lowest states are too close to rank with confidence."]}, "run_times": {"this_property": ["Our DFT code, r²SCAN single point with Bader charges (11 atoms, 576 k-points, spin-polarised): 91 s on 16 vCPUs (Intel Xeon)."]}}